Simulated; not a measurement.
{"formula": "Ba3Ga2Sn7", "space_group": "P2/m", "property": "Bader charges", "method": {"name": "r²SCAN, with Bader's analysis of the density", "program": "our DFT code", "known_error": "In our tests on over 100 crystals, our DFT code's and VASP's mean charges of an element differed by 0.01 e in the median, and by about 0.3 e at most, in perchlorates, where our DFT code's match a calculation with all the electrons."}, "notes": ["Sites are numbered by element in the order of the structure's list, and are given only where an element's atoms differ by 0.05 e or more.", "A Bader charge is not an oxidation state: in a salt it's usually smaller, and in an alloy it also counts how the atoms share the space.", "Our own script averages the atoms' charges, and gives any maximum of the density on a bond between two like atoms of a non-metal or metalloid to those atoms.", "Electrons between the atoms, as in an electride, count as an atom's unless the density has a maximum there.", "The values leave out spin–orbit coupling.", "The remaining notes are on the crystal's structure and ground state.", "r²SCAN puts grey tin, the reference for Sn, about 0.1 eV per atom too far below white tin, the metal (against the real difference in Mehl et al., arXiv:2010.07168). So a metal's formation energy can be about 0.1 eV too high for each Sn atom, as our fit to measured intermetallics also finds, with a wide scatter. That changes its energy above the hull only where elemental Sn is a competing phase."], "values": {"mean_charges_e": {"Ba": 1.21, "Ga": -0.22, "Sn": -0.46}, "charges_of_unlike_sites_e": {"Ba1": 1.15, "Ba2": 1.24, "Sn1": -0.19, "Sn2": -0.69, "Sn3": -0.4, "Sn4": -0.42}, "mean_basin_volumes_Å3": {"Ba": 28.4, "Ga": 22.8, "Sn": 33.8}}, "structure": {"cell": {"a": 4.975, "b": 5.025, "c": 14.884, "beta": 99.49}, "sites": [["Ba", "1a", 0, 0, 0], ["Ba", "2n", 0.318, 0.5, 0.636], ["Ga", "2m", 0.1319, 0, 0.2656], ["Sn", "1e", 0.5, 0.5, 0], ["Sn", "2m", 0.2252, 0, 0.45], ["Sn", "2m", 0.4147, 0, 0.8284], ["Sn", "2n", 0.0855, 0.5, 0.1699]], "relaxed_in": "r²SCAN", "starting_structure": "a calculated one from the Alexandria database"}, "ground_state": {"method": "r²SCAN", "program": "our DFT code", "energy_above_hull_meV_per_atom": 119, "magnetic_order": "none"}, "notes_on_the_results": {"notes": ["The remaining notes are on the crystal's structure and ground state.", "The crystal's structure is within 0.1 Å of space group Cmmm."]}, "run_times": {"this_property": ["Our DFT code, r²SCAN single point with Bader charges (12 atoms, 270 k-points): 15 s on 16 vCPUs (AMD EPYC)."]}}